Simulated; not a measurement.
{"formula": "InAl7N8", "space_group": "Cm", "property": "a dopant's or impurity's charge states, levels and formation energy", "of": {"defect": "W on Al's site", "site": ["Al", "4b", 0.3373, 0.2498, 0.1753]}, "series": ["Guests on Al's site in InAl7N8 (Cm)", "W on Al's site in different crystals"], "results": {"r²SCAN": {"method": {"name": "r²SCAN supercell at one k-point, searched from several starting structures in PBEsol, corrected for its size, and set against HSE06's band edges, with the energies of the states that are stable or nearly so from a larger supercell of 128 atoms", "program": "VASP 6.6.1 for the supercells and the alignment of the band edges, and our DFT code for the host's permittivities, gap in HSE06 and competing phases, with our own scripts for the search, the relaxations and the size correction", "known_error": "As it's run here, against 33 measured levels of 4d and 5d metals on a site (21 in Si or Ge), this method was 0.18 eV off on average, or 14% of the gap (35% at worst), and mostly too high, where guessing mid-gap is 26% off. Any that it didn't find in the gap (5) count as at its edge. That passed our mark. The tests of the method as it's run here weren't blind: the calculation, and our rules for which values count, were refined after results on those cases had been seen, though nothing was fitted to them. Formation energies were checked only for 8 interstitial 3d metals in Si, and were 0.43 eV (16%) from measured ones on average, and mostly too low.", "formation_energies": "They are VASP's, all lowered by 0.25 eV, which is our DFT code's difference from it on single points at a charge of +2, each with its own elements. That is because VASP's PAW files here are lighter. At a charge of −1 the shifted energy still lies about 0.13 eV below our DFT code's."}, "values": {"host_band_gap_in_HSE06_eV": 4.53, "stable_charges": [3, 2, 1, 0, -1], "transition_levels": [{"charges": "+3/+2", "above_valence_band_eV": 1.65, "below_conduction_band_eV": 2.89}, {"charges": "+2/+1", "above_valence_band_eV": 2.28, "below_conduction_band_eV": 2.25}, {"charges": "+1/0", "above_valence_band_eV": 3.71, "below_conduction_band_eV": 0.82}, {"charges": "0/-1", "above_valence_band_eV": 4.46, "below_conduction_band_eV": 0.07}], "formation_energy_with_fermi_level_at_valence_band_top_eV": {"+3": -3.57, "+2": -1.93, "+1": 0.35, "0": 4.06, "-1": 8.52, "-2": 13.44}, "formation_energy_with_fermi_level_in_mid_gap_eV": 2.6, "growth_for_these_energies": {"chemical_potentials_from_elements_at_0_K_eV": {"W": -1.09, "Al": -3.06}, "in_equilibrium_with": ["the phases into which the crystal would decompose, in its place", "elemental In", "solid InN from the Materials Project", "solid W₂N₃ from the Materials Project", "solid AlN from the Materials Project"]}, "unpaired_electrons": {"+3": 0, "+2": 1, "+1": 2, "0": null, "-1": null}}, "bader_charges": {"method": "Bader's partition of r²SCAN's density in our DFT code, on VASP's structures and spins, in units of e. They are usually much smaller than formal charges.", "by_the_cell's_charge": {"+3": {"guest": 2.55, "atom_that_it_replaces": 2.5, "nearest_neighbours": [{"element": "N", "count": 4, "mean_charge": -1.88, "in_the_perfect_crystal": -2.38}]}, "+2": {"guest": 2.27, "atom_that_it_replaces": 2.5, "nearest_neighbours": [{"element": "N", "count": 4, "mean_charge": -1.98, "in_the_perfect_crystal": -2.38}]}, "+1": {"guest": 1.93, "atom_that_it_replaces": 2.5, "nearest_neighbours": [{"element": "N", "count": 4, "mean_charge": -2.06, "in_the_perfect_crystal": -2.38}]}, "0": {"guest": 1.5, "atom_that_it_replaces": 2.5, "nearest_neighbours": [{"element": "N", "count": 4, "mean_charge": -2.13, "in_the_perfect_crystal": -2.38}]}, "−1": {"guest": 1.11, "atom_that_it_replaces": 2.5, "nearest_neighbours": [{"element": "N", "count": 4, "mean_charge": -2.2, "in_the_perfect_crystal": -2.38}]}}}, "second_code": {"method": "Our DFT code repeated the stable states in r²SCAN as single points on VASP's structures and spins, with its own PAW files and its own energies of the elements. It then searched each for a lower electronic state, with the spin free and the atoms held. The structures, the band edges, any change in a larger supercell and any hydrogen-like estimate are taken from the first calculation, so those aren't checked.", "levels_above_valence_band": {"(+3/+2)": {"VASP_eV": 1.65, "dft_eV": 1.73, "difference_as_percent_of_the_gap": 1.9}, "(+2/+1)": {"VASP_eV": 2.28, "dft_eV": 2.35, "difference_as_percent_of_the_gap": 1.5}, "(+1/0)": {"VASP_eV": 3.71, "dft_eV": 3.74, "difference_as_percent_of_the_gap": 0.8}, "(0/−1)": {"VASP_eV": 4.46, "dft_eV": 4.49, "difference_as_percent_of_the_gap": 0.5}}, "formation_energy_from_the_elements_in_mid_gap": {"VASP_eV": 4.82, "dft_eV": 4.57, "difference_as_percent": -5.2}, "search_by_charge": {"+3": "It found no state more than 0.05 eV lower.", "+2": "It found no state more than 0.05 eV lower.", "+1": "It found no state more than 0.05 eV lower.", "0": "It found no state more than 0.05 eV lower.", "−1": "It found no state more than 0.05 eV lower."}}, "g0w0": {"method": "Our DFT code ran G₀W₀ from r²SCAN, without spin–orbit coupling, on the host's own cell, with a k-mesh of 3×3×3, and on the defect's closed shells, with the supercell's 64 sites and one k-point. A closed shell's quasiparticle gives the level with the atoms held, and our own code corrects that for the cell's size, taking its charge as a point. VASP's energy of the relaxation that follows is added where an electron leaves, and subtracted where one arrives. A level that takes several electrons at once is the mean of its steps. These levels weren't converged in the cell's size or checked against measurements, and a d or f level can depend strongly on the functional from which G₀W₀ starts.", "host's_gap_eV": 5.17, "levels": {"(+3/+2)": {"r²SCAN's_level_as_percent_of_HSE06's_gap": 36, "G₀W₀'s_level_above_its_valence_band_eV": 1.76, "as_percent_of_its_gap": 34, "steps": [{"from_charge": 3, "to_charge": 2, "G₀W₀'s_level_with_the_atoms_held_eV": 2.35, "r²SCAN's_relaxation_energy_eV": 0.66, "change_in_a_larger_supercell_eV": 0.08}]}}}}, "HSE06": {"method": {"name": "HSE06 supercell at one k-point, with the atoms relaxed from where r²SCAN left them after a search in PBEsol, and corrected for its size, with r²SCAN's changes of energy in a larger supercell of 128 atoms", "program": "Our DFT code, after the semilocal runs in VASP 6.6.1, with our own scripts for the search, the relaxations and the size correction", "known_error": "As it's run here, against 33 measured levels of 4d and 5d metals on a site (21 in Si or Ge), this method was 0.12 eV off on average, or 10% of the gap (32% at worst), and mostly too high, where guessing mid-gap is 26% off. Any that it didn't find in the gap (6) count as at its edge. That passed our mark. The tests of the method as it's run here weren't blind: the calculation, and our rules for which values count, were refined after results on those cases had been seen, though nothing was fitted to them."}, "values": {"host_band_gap_eV": 4.54, "stable_charges": [3, 2, 1, 0, -1], "transition_levels": [{"charges": "+3/+2", "above_valence_band_eV": 1.57, "below_conduction_band_eV": 2.97}, {"charges": "+2/+1", "above_valence_band_eV": 2.21, "below_conduction_band_eV": 2.33}, {"charges": "+1/0", "above_valence_band_eV": 3.64, "below_conduction_band_eV": 0.9}, {"charges": "0/-1", "above_valence_band_eV": 4.39, "below_conduction_band_eV": 0.15}]}}, "DD-RSH-CAM": {"method": {"name": "DD-RSH-CAM supercell at one k-point, with the atoms relaxed from where r²SCAN left them after a search in PBEsol, and also from where the other hybrid did, and corrected for its size, with r²SCAN's changes of energy in a larger supercell of 128 atoms", "program": "Our DFT code, after the semilocal runs in VASP 6.6.1, with our own scripts for the search, the relaxations and the size correction", "known_error": "As it's run here, against 31 measured levels of 4d and 5d metals on a site (21 in Si or Ge), this method was 0.17 eV off on average, or 13% of the gap (32% at worst), and mostly too high, where guessing mid-gap is 25% off. Any that it didn't find in the gap (6) count as at its edge. That passed our mark. It gave no value for 2 more. The tests of the method as it's run here weren't blind: the calculation, and our rules for which values count, were refined after results on those cases had been seen, though nothing was fitted to them."}, "values": {"host_band_gap_eV": 5.22, "stable_charges": [3, 2, 1, 0, -1], "transition_levels": [{"charges": "+3/+2", "above_valence_band_eV": 1.99, "below_conduction_band_eV": 3.22}, {"charges": "+2/+1", "above_valence_band_eV": 2.6, "below_conduction_band_eV": 2.62}, {"charges": "+1/0", "above_valence_band_eV": 4.14, "below_conduction_band_eV": 1.08}, {"charges": "0/-1", "above_valence_band_eV": 4.9, "below_conduction_band_eV": 0.31}], "capture_of_a_carrier": {"charge_before": 2, "captures": "electron", "zero_phonon_line_eV": 2.62, "relaxation_energy_eV": 0.76, "mean_phonon_energy_meV": 93, "huang_rhys_factor": 8.2, "classical_barrier_to_nonradiative_capture_eV": 1.13, "emission_peak_if_radiative_eV": 1.86, "emission_width_at_300_K_eV": 0.65}}}}, "formation_energy_from_the_elements_in_mid_gap": {"about": "The guest comes from its element at 0 K, and any atom that it replaces returns to its own, so no compound limits their chemical potentials. The Fermi level is in the middle of HSE06's gap, and each method has its own lowest charge there. The elements have r²SCAN's structures and magnetic orders in each method, but for weak moments and moves worth under 0.05 eV, and any change that r²SCAN found in a larger supercell is added in each. Unless it's noted otherwise, the r²SCAN and rev-vdW-DF2 values are VASP's, shifted by our DFT code's difference from it on single points in r²SCAN. The HSE06 value comes from the same code and supercells as its levels, with no dispersion forces. The rev-vdW-DF2 value comes from single points in VASP on r²SCAN's structures and spins, at each charge within 0.5 eV of the lowest in r²SCAN. HSE06's and rev-vdW-DF2's formation energies haven't been checked against measurements. The charge in mid-gap is +2 in r²SCAN, +1 in HSE06, +2 in rev-vdW-DF2. HSE06's value rests on elemental W, and a hybrid is poorly suited to a metal with partly filled d bands. The shift of VASP's values is 0.25 eV downwards.", "r²SCAN": {"program": "VASP, shifted towards our DFT code", "charge": 2, "energy_eV": 4.57}, "HSE06": {"program": "our DFT code", "charge": 1, "energy_eV": 4.68, "by_charge_with_fermi_level_at_valence_band_top_eV": {"+3": -1.37, "+2": 0.2, "+1": 2.41, "0": 6.05, "−1": 10.44}}, "rev-vdW-DF2": {"program": "VASP, shifted towards our DFT code", "charge": 2, "energy_eV": 4.69}, "agreement": {"on_the_sign": "they agree", "spread_eV": 0.12, "spread_as_percent_of_the_mean_size": 3}}, "explaining_quantities": {"about": "These are for the first supercell, and the charges that came out stable, except those whose energy is only an estimate. Each functional relaxes from the last one's structure, and stops once it's predicted to gain under 8 meV more (16 in r²SCAN, after its first step), so distances may be a few hundredths of an Å off its own minimum, or still the last one's. One k-point can split bonds that should be equal, by as much as 6% for a soft centre in a narrow gap, and so a splitting of that size doesn't show a real distortion. A guest's move off its site may be false too. Orbitals are Kohn–Sham ones at the supercell's one k-point, which misses the band edges, and count from that functional's own valence-band top with no correction for the cell's charge, so they aren't transition levels. The nearest atoms needn't all be bonded.", "host_band_edges_on_r²SCAN's_structure_with_the_mean_potentials_aligned": {"r²SCAN": {"valence_band_top_eV": 0.0, "conduction_band_bottom_eV": 3.81}, "HSE06": {"valence_band_top_eV": -0.63, "conduction_band_bottom_eV": 3.9}}, "host_static_permittivity_in_r²SCAN_principal_values": [8.3, 8.3, 9.5], "r²SCAN": {"moments_and_shares": "within VASP's atomic spheres", "nearest_atoms_of_the_replaced_atom_Å": {"N": [1.88, 1.89, 1.92, 1.93]}, "by_charge": {"+3": {"no_atom_moved_in_this_functional": true, "nearest_atoms_Å": {"N": [1.86, 1.87, 1.9, 1.91]}, "guest_off_its_site_Å": 0.06, "largest_move_of_a_host_atom_Å": 0.12, "the_cell's_moment_μB": 0, "highest_filled_orbital": {"eV": -0.29, "percent_on_the_guest": 0}, "lowest_empty_orbital": {"eV": 2.2, "percent_on_the_guest": 72}}, "+2": {"no_atom_moved_in_this_functional": true, "nearest_atoms_Å": {"N": [1.91, 1.93, 1.95, 1.97]}, "guest_off_its_site_Å": 0.11, "largest_move_of_a_host_atom_Å": 0.1, "the_cell's_moment_μB": 1, "moment_on_the_guest_μB": 0.77, "highest_filled_orbital": {"eV": 1.82, "percent_on_the_guest": 71}, "lowest_empty_orbital": {"eV": 2.49, "percent_on_the_guest": 73}}, "+1": {"nearest_atoms_Å": {"N": [2.0, 2.0, 2.02, 2.04]}, "guest_off_its_site_Å": 0.17, "largest_move_of_a_host_atom_Å": 0.15, "the_cell's_moment_μB": 2, "moment_on_the_guest_μB": 1.56, "highest_filled_orbital": {"eV": 2.07, "percent_on_the_guest": 74}, "lowest_empty_orbital": {"eV": 3.7, "percent_on_the_guest": 69}}, "0": {"is_settled": false, "nearest_atoms_Å": {"N": [2.02, 2.03, 2.05, 2.19]}, "guest_off_its_site_Å": 0.24, "largest_move_of_a_host_atom_Å": 0.23, "the_cell's_moment_μB": 3, "moment_on_the_guest_μB": 2.02, "highest_filled_orbital": {"eV": 2.65, "percent_on_the_guest": 61}, "lowest_empty_orbital": {"eV": 3.94, "percent_on_the_guest": 71}}, "-1": {"is_settled": false, "nearest_atoms_Å": {"N": [2.04, 2.1, 2.14, 2.27]}, "guest_off_its_site_Å": 0.29, "largest_move_of_a_host_atom_Å": 0.39, "the_cell's_moment_μB": 4, "moment_on_the_guest_μB": 2.52, "highest_filled_orbital": {"eV": 3.03, "percent_on_the_guest": 69}, "lowest_empty_orbital": {"eV": 4.08, "percent_on_the_guest": 65}}}}, "HSE06": {"moments_and_shares": "Hirshfeld's and Voronoi's, in our DFT code", "nearest_atoms_of_the_replaced_atom_Å": {"N": [1.88, 1.89, 1.92, 1.93]}, "by_charge": {"+3": {"nearest_atoms_Å": {"N": [1.85, 1.86, 1.88, 1.89]}, "guest_off_its_site_Å": 0.05, "largest_move_of_a_host_atom_Å": 0.13, "the_cell's_moment_μB": 0, "highest_filled_orbital": {"eV": -0.31, "percent_on_the_guest": 0}, "lowest_empty_orbital": {"eV": 3.28, "percent_on_the_guest": 51}}, "+2": {"nearest_atoms_Å": {"N": [1.89, 1.92, 1.93, 1.95]}, "guest_off_its_site_Å": 0.09, "largest_move_of_a_host_atom_Å": 0.09, "the_cell's_moment_μB": 1, "moment_on_the_guest_μB": 0.69, "highest_filled_orbital": {"eV": 1.9, "percent_on_the_guest": 51}, "lowest_empty_orbital": {"eV": 3.6, "percent_on_the_guest": 52}}, "+1": {"nearest_atoms_Å": {"N": [1.98, 1.99, 2.0, 2.04]}, "guest_off_its_site_Å": 0.18, "largest_move_of_a_host_atom_Å": 0.13, "the_cell's_moment_μB": 2, "moment_on_the_guest_μB": 1.42, "highest_filled_orbital": {"eV": 2.13, "percent_on_the_guest": 54}, "lowest_empty_orbital": {"eV": 4.65, "percent_on_the_guest": 40}}, "0": {"nearest_atoms_Å": {"N": [2.0, 2.01, 2.04, 2.18]}, "guest_off_its_site_Å": 0.23, "largest_move_of_a_host_atom_Å": 0.2, "the_cell's_moment_μB": 3, "moment_on_the_guest_μB": 1.92, "highest_filled_orbital": {"eV": 2.93, "percent_on_the_guest": 39}, "lowest_empty_orbital": {"eV": 4.91, "percent_on_the_guest": 41}}, "-1": {"nearest_atoms_Å": {"N": [2.03, 2.09, 2.13, 2.26]}, "guest_off_its_site_Å": 0.27, "largest_move_of_a_host_atom_Å": 0.36, "the_cell's_moment_μB": 4, "moment_on_the_guest_μB": 2.46, "highest_filled_orbital": {"eV": 3.3, "percent_on_the_guest": 44}, "lowest_empty_orbital": {"eV": 5.06, "percent_on_the_guest": 39}}}}, "DD-RSH-CAM": {"moments_and_shares": "Hirshfeld's and Voronoi's, in our DFT code", "nearest_atoms_of_the_replaced_atom_Å": {"N": [1.88, 1.89, 1.92, 1.94]}, "by_charge": {"+3": {"nearest_atoms_Å": {"N": [1.85, 1.85, 1.88, 1.89]}, "guest_off_its_site_Å": 0.04, "largest_move_of_a_host_atom_Å": 0.13, "the_cell's_moment_μB": 0, "highest_filled_orbital": {"eV": -0.32, "percent_on_the_guest": 0}, "lowest_empty_orbital": {"eV": 4.22, "percent_on_the_guest": 50}}, "+2": {"nearest_atoms_Å": {"N": [1.89, 1.93, 1.94, 1.95]}, "guest_off_its_site_Å": 0.08, "largest_move_of_a_host_atom_Å": 0.09, "the_cell's_moment_μB": 1, "moment_on_the_guest_μB": 0.71, "highest_filled_orbital": {"eV": 1.74, "percent_on_the_guest": 50}, "lowest_empty_orbital": {"eV": 4.45, "percent_on_the_guest": 52}}, "+1": {"nearest_atoms_Å": {"N": [1.98, 1.99, 1.99, 2.04]}, "guest_off_its_site_Å": 0.16, "largest_move_of_a_host_atom_Å": 0.13, "the_cell's_moment_μB": 2, "moment_on_the_guest_μB": 1.46, "highest_filled_orbital": {"eV": 2.02, "percent_on_the_guest": 53}, "lowest_empty_orbital": {"eV": 5.54, "percent_on_the_guest": 39}}, "0": {"nearest_atoms_Å": {"N": [2.0, 2.02, 2.04, 2.19]}, "guest_off_its_site_Å": 0.22, "largest_move_of_a_host_atom_Å": 0.2, "the_cell's_moment_μB": 3, "moment_on_the_guest_μB": 1.98, "highest_filled_orbital": {"eV": 3.03, "percent_on_the_guest": 39}, "lowest_empty_orbital": {"eV": 5.81, "percent_on_the_guest": 40}}, "-1": {"nearest_atoms_Å": {"N": [2.04, 2.09, 2.13, 2.27]}, "guest_off_its_site_Å": 0.27, "largest_move_of_a_host_atom_Å": 0.36, "the_cell's_moment_μB": 4, "moment_on_the_guest_μB": 2.54, "highest_filled_orbital": {"eV": 3.42, "percent_on_the_guest": 42}, "lowest_empty_orbital": {"eV": 5.98, "percent_on_the_guest": 38}}}}}, "structure": {"host": {"relaxed_in": "r²SCAN", "relaxed_by": "our DFT code", "cell": {"a": 10.17, "b": 6.315, "c": 7.464, "beta": 132.77}, "sites": [["In", "2a", 0, 0, 0], ["Al", "2a", 0.0872, 0, 0.6678], ["Al", "2a", 0.5008, 0, 0.0076], ["Al", "2a", 0.5767, 0, 0.6676], ["Al", "4b", 0.2497, 0.2528, 0.5039], ["Al", "4b", 0.3373, 0.2498, 0.1753], ["N", "2a", 0.2086, 0, 0.0022], ["N", "2a", 0.277, 0, 0.6695], ["N", "2a", 0.6919, 0, 0.0059], ["N", "2a", 0.7506, 0, 0.6437], ["N", "4b", 0.0273, 0.2674, 0.1858], ["N", "4b", 0.439, 0.2528, 0.5054]], "starting_structure": "an ordered model of a disordered alloy, made by putting other elements into a structure from the Materials Project or the Crystallography Open Database and relaxing it with the learned potential PET-OMat"}, "defect_in_r²SCAN": {"supercell_vectors_Å": [[-5.07, 6.315, 5.478], [5.07, 6.315, -5.478], [-5.1, 6.315, -5.481]], "the_16_nearest_atoms_from_the_guest_by_charge_Å": {"+3": [["N", 1.86, -0.09, 0.05], ["N", -0.39, -1.57, -0.94], ["N", -0.57, 0.01, 1.81], ["N", -0.55, 1.57, -0.93], ["N", -3.09, 0.1, 0.05], ["Al", -2.58, 0.01, 1.83], ["Al", -2.62, 1.6, -0.94], ["In", -2.59, -1.62, -0.99], ["Al", 0.02, -1.66, 2.76], ["Al", 0.14, 1.66, 2.75], ["Al", 2.62, -0.01, 1.87], ["Al", 0.09, 3.24, 0.04], ["Al", 0.07, -3.24, 0.04], ["Al", 2.63, -1.63, -0.96], ["Al", 0.11, -1.58, -2.87], ["Al", 0.01, 1.58, -2.87]], "+2": [["N", -0.31, -1.6, -0.99], ["N", 1.93, -0.11, 0.07], ["N", -0.53, 0.08, 1.87], ["N", -0.55, 1.64, -0.94], ["N", -3.04, 0.13, 0.06], ["Al", -2.5, 0.03, 1.84], ["In", -2.5, -1.59, -0.99], ["Al", -2.55, 1.63, -0.94], ["Al", 0.06, -1.6, 2.75], ["Al", 0.12, -3.21, 0.03], ["Al", 0.19, 1.67, 2.75], ["Al", 2.65, 0.0, 1.85], ["Al", 0.13, 3.24, 0.02], ["Al", 2.66, -1.59, -0.94], ["Al", 0.04, 1.62, -2.84], ["Al", 0.17, -1.57, -2.87]], "+1": [["N", -0.52, 1.65, -1.0], ["N", -0.52, -0.02, 1.94], ["N", -0.25, -1.72, -1.02], ["N", 2.04, -0.2, 0.03], ["N", -2.96, 0.06, 0.04], ["Al", -2.45, -0.04, 1.83], ["In", -2.39, -1.67, -1.01], ["Al", -2.48, 1.57, -0.97], ["Al", 0.24, 1.57, 2.74], ["Al", 0.18, 3.17, -0.01], ["Al", 0.12, -1.66, 2.73], ["Al", 2.7, -0.07, 1.8], ["Al", 0.1, 1.55, -2.85], ["In", 2.72, 1.52, -0.98], ["Al", 0.19, -3.26, 0.0], ["Al", 2.68, -1.67, -0.96]], "0, not settled": [["N", 1.99, -0.36, -0.09], ["N", -0.73, -0.21, 1.89], ["N", -0.72, 1.51, -1.19], ["N", -0.4, -1.84, -1.13], ["Al", 0.07, 1.4, 2.54], ["Al", 0.01, 2.93, -0.09], ["Al", 2.56, -0.21, 1.7], ["In", 2.55, 1.39, -1.09], ["Al", -2.63, -0.19, 1.72], ["N", -3.18, -0.09, -0.07], ["Al", -2.64, 1.41, -1.08], ["Al", -0.06, -1.82, 2.63], ["In", -2.5, -1.78, -1.1], ["Al", -0.08, 1.4, -2.98], ["Al", 2.54, -1.83, -1.08], ["Al", 0.02, -3.38, -0.14]], "-1, not settled": [["N", -0.8, 1.65, -0.89], ["N", 2.04, -0.41, 0.26], ["N", -0.41, -1.95, -0.8], ["N", -0.69, -0.23, 2.15], ["Al", -0.05, 1.34, -2.61], ["In", 2.52, 1.34, -0.78], ["Al", 0.02, 2.95, 0.21], ["Al", -2.68, 1.42, -0.76], ["Al", 0.06, -1.77, -2.59], ["Al", 0.07, 1.35, 2.83], ["In", -2.5, -1.79, -0.78], ["N", -3.19, -0.1, 0.24], ["Al", 2.56, -1.84, -0.75], ["Al", -2.55, -0.2, 2.0], ["Al", 2.57, -0.25, 2.01], ["Al", -0.04, -1.81, 2.89]]}}}, "notes": {"on all the methods": ["Charges from +3 to −3 were calculated, in a supercell of 64 atoms whose images lie 9.8 Å apart. There, at one mean-value k-point, away from Γ, VASP relaxed 185 defect structures with PBEsol, and then, with r²SCAN, the best at each charge that the defect held. A relaxation stops, often at its first step in the second functional, once it is predicted to gain under 4 meV more in the first or 8 meV in the second (16 after its first step), and that gain is counted. One that runs out of steps may have up to 50 meV left. The size correction (after Kumagai and Oba) uses a static permittivity of 8.3 to 9.5 by axis. Of the structures in PBEsol, 40 began from random distortions on the reported site, at charges of +3, +2, +1, 0, −1 and −2. Where PBEsol left other forms near the best there, the lowest few were relaxed in r²SCAN too. Last, three in PBEsol began from the best structure of a nearby charge. That stage, with its finds carried to nearby charges, lowered the first supercell's own state by 0.18 eV at −1. Each of three sites of Al had its own search through the charges. The numbers here are for the site Al5, on which the defect costs least in r²SCAN, to within 0.05 eV, at a charge of 0. Of the five sites that Al has, only three were calculated.", "The levels on the other sites are only for information, and are from r²SCAN's energies in the first supercell, counted from HSE06's valence-band top. On Al4 it costs 0.08 eV less in mid-gap, and has (+3/+2) at 1.58 eV; (+2/+1) at 2.43 eV; (+1/0) at 3.73 eV; (0/−1) at 4.37 eV. On Al1 it costs 0.10 eV more in mid-gap, and has (+3/+2) at 1.55 eV; (+2/+1) at 2.25 eV; (+1/0) at 3.63 eV.", "Only the nearest neighbours are listed, so longer bonds may be left out.", "An element's sites are numbered in the order in which the structure lists them.", "Every value leaves out spin–orbit coupling, which in r²SCAN hardly changes the host's gap. It is strong in the 5d shell of W, so any level or spin that involves that shell is less sure.", "The host was relaxed with its symmetry kept. On a coarser k-mesh that both codes took, VASP's gap with the supercell's PAW files differs from our DFT code's in HSE06 by −0.011 eV (−0.2%), and in DD-RSH-CAM by −0.041 eV (−0.8%). The conduction-band bottom is set by our DFT code's gap, so depths below it from VASP's cells would change by as much against VASP's own.", "DD-RSH-CAM's share of exact exchange comes from the electronic permittivity in r²SCAN, and wasn't made self-consistent. Fitted to the screening in the random-phase approximation on r²SCAN's bands, its inverse range is 1.43 Å⁻¹.", "The search can still miss a lower structure. In 91 settled defects of a random sample, twelve further random starting structures at each charge that they held lowered the least energy at some Fermi level by over 0.1 eV in 11, in r²SCAN's first supercell. The median of those falls was 0.4 eV (17% of the gap), and the largest 1.9 eV. Counting unstable charges too, 27 of 424 states fell by over 0.1 eV. This record's values include no such further random structures.", "At a charge of −1, the stage with random starts replaced the search's earlier state, for a gain of under 0.5 eV. That earlier state didn't go on to any larger supercell or hybrid, where it could be the lower. ", "To scale any error here, 0.1 eV is 2.2% of this crystal's gap in HSE06. The tests and other runs of ours that the methods' notes cite mostly used earlier builds of the programs."], "on r²SCAN": ["Aligned by the mean electrostatic potential, HSE06's valence-band top lies 0.63 eV below r²SCAN's, and its conduction-band bottom 0.09 eV above r²SCAN's, whose gap is 3.81 eV with the supercell's settings. Unless it is said below, a deep level stays put while those edges move, so its depth changes by that edge's shift.", "With r²SCAN, VASP also relaxed the states that are stable or nearly so in a larger supercell, of 128 atoms whose images lie 12.0 Å apart, and corrected them likewise. That changed their energies by −0.09 eV at +3, −0.01 eV at +2, 0.00 eV at +1, 0.00 eV at 0 and +0.02 eV at −1. The results include those changes, while the structures and the relaxation that follows a capture are the first cell's. Any other charge takes the change of the nearest one that was repeated. Counting from the valence-band top, the first cell alone gave (+3/+2) at 1.56 eV; (+2/+1) at 2.27 eV; (+1/0) at 3.71 eV; (0/−1) at 4.44 eV.", "At a charge of +3, it has 4 N at 1.86 to 1.91 Å, where Al had 4 N at 1.88 to 1.93 Å. At a charge of +2, with one unpaired electron and 86% of the atoms' spin on one W, it has 4 N at 1.91 to 1.97 Å, where Al had 4 N at 1.88 to 1.93 Å. At a charge of +1, with two unpaired electrons and 88% of the atoms' spin on one W, it has 4 N at 2.00 to 2.04 Å, where Al had 4 N at 1.88 to 1.93 Å. At a charge of 0, with three unpaired electrons and 83% of the atoms' spin on one W, it has 4 N at 2.02 to 2.19 Å, where Al had 4 N at 1.88 to 1.93 Å. At a charge of −1, with four unpaired electrons and 81% of the atoms' spin on one W, it has 4 N at 2.04 to 2.27 Å, where Al had 4 N at 1.88 to 1.93 Å, and lies 0.3 Å off the site.", "By these energies the crystal can't form from N₂ at 1000 K and 1 bar (−1.03 eV for N), so, of the growths that its competing phases allow, the one that needs the least of that gas is taken, whether or not it is the best. These energies put the crystal 45 meV per atom above its competing phases of other formulas, so it is taken as level with them, which narrows the chemical potentials' range or fixes them.", "Of that relaxation, 0.21 eV is the correction for the cell's size, mostly for the ions' polarisation beyond it. The motion and its forces are only those within the cell. By the forces that set off that motion, the phonons' mean energy is 83 meV, and so the Huang–Rhys factor is 9.0. That makes the band 0.58 eV wide at half its height in the cold, and 0.61 eV at 300 K. The two states' parabolas cross 0.79 eV up, which is the classical barrier to capture without light. Any error in HSE06's gap passes into these energies. Stiff modes rule the phonons' mean energy, so the Huang–Rhys factor is a lower bound. This isn't the light of a transition within W's own d or f shells, which wasn't calculated. In our tests of an earlier version of this method in GaN, emission peaks were 0.15 to 0.9 eV too low, or 4 to 26% of its gap.", "Where W has a partly filled d or f shell, its levels are less sure, since r²SCAN misplaces such a shell. The spin isn't settled, since in the first supercell, with one unpaired electron the charge of 0 lies only about 0.11 eV higher than with three; and with two unpaired electrons the charge of −1 lies only about 0.10 eV higher than with four.", "With the Fermi level at the valence-band top, the formation energy is 18.64 eV at a charge of −3. By these runs that charge is never stable, and in a larger cell the defect may not keep it.", "With the Fermi level less than 1.19 eV above the valence-band top its energy is below zero, so it would form until it had pushed the Fermi level back.", "At a charge of −2, where it isn't stable, the last carriers may be the band's own, which only so small a cell holds near the defect. The size correction reaches 2.3 eV in the first supercell, so the energy at a charge of +3 is less sure. The level (0/−1) lies inside r²SCAN's own conduction band, and would leave the gap if it moved with that edge to HSE06's. The level (0/−1) lies so near the conduction-band bottom that the charge −1 may not be stable. HSE06 often makes so wide a gap too narrow, by a few tenths of an eV or, in the widest, by over 2 eV, so levels may lie further from one edge or both than is given, and one just inside the true gap may be missed. The edges' error also passes into the formation energies of charged states, and of those with a shallow or localised carrier.", "The chemical potentials rest on energies at 0 K in r²SCAN, by our DFT code, of the elements, the host and any competing phases, each relaxed within its symmetry and searched for lower magnetic states in small cells. Those phases were picked from lists of known and predicted crystals by earlier calculations and learned potentials' estimates, so one may have been missed. Unmeasured cells that seem to be only the host with a little of the guest weren't counted."], "on HSE06": ["Our DFT code then relaxed the perfect cell and twelve of the defect's structures in HSE06, on the same lattice. The perfect cell's atoms moved by up to 0.01 Å, which gained 0.01 eV, and the defect's structures were given the same moves beforehand. The valence-band top and the gap of 4.54 eV are HSE06's by our DFT code for the crystal's own cell, whose atoms were relaxed likewise, but on a k-mesh and with its symmetry kept. That widened the gap by 0.01 eV.", "At each structure's end our DFT code searched for a lower electronic state, with the net spin free. The atoms were held in that search, so it can miss a state that is lower only once they have moved. For the states that count it found none more than 0.03 eV lower.", "With r²SCAN, VASP also relaxed the states that are stable or nearly so in a larger supercell, of 128 atoms whose images lie 12.0 Å apart, and corrected them likewise. That changed their energies by −0.09 eV at +3, −0.01 eV at +2, 0.00 eV at +1, 0.00 eV at 0 and +0.02 eV at −1. HSE06 wasn't run in that cell, and its energies at those charges are given the same changes. Any other charge takes the change of the nearest one that was repeated.", "At a charge of +3, it has 4 N at 1.85 to 1.89 Å, where Al had 4 N at 1.89 to 1.93 Å. At a charge of +2, with one unpaired electron and 69% of the atoms' spin on one W, it has 4 N at 1.89 to 1.95 Å, where Al had 4 N at 1.89 to 1.93 Å. At a charge of +1, with two unpaired electrons and 71% of the atoms' spin on one W, it has 4 N at 1.98 to 2.04 Å, where Al had 4 N at 1.89 to 1.93 Å. At a charge of 0, with three unpaired electrons and 64% of the atoms' spin on one W, it has 4 N at 2.00 to 2.18 Å, where Al had 4 N at 1.89 to 1.93 Å. At a charge of −1, with four unpaired electrons and 62% of the atoms' spin on one W, it has 4 N at 2.03 to 2.26 Å, where Al had 4 N at 1.89 to 1.93 Å, and lies 0.3 Å off the site.", "The defect's own relaxation in HSE06 gained 0.03 eV at +3, 0.01 eV at +2, 0.02 eV at +1, 0.02 eV at 0, 0.01 eV at −1, 0.02 eV at −2 and 0.02 eV at −3.", "Of that relaxation, 0.23 eV is the correction for the cell's size, mostly for the ions' polarisation beyond it. The motion and its forces are only those within the cell. By the forces that set off that motion, the phonons' mean energy is 93 meV, and so the Huang–Rhys factor is 8.5. That makes the band 0.64 eV wide at half its height in the cold, and 0.66 eV at 300 K. The two states' parabolas cross 0.75 eV up, which is the classical barrier to capture without light. Any error in HSE06's gap passes into these energies. Stiff modes rule the phonons' mean energy, so the Huang–Rhys factor is a lower bound. This isn't the light of a transition within W's own d or f shells, which wasn't calculated. This hybrid's light, as it's calculated here, wasn't checked against measurement.", "Where W has a partly filled d or f shell, its levels are less sure, since its starting structures and spins come from semilocal functionals, and a hybrid too can misplace such a shell.", "HSE06 often makes so wide a gap too narrow, by a few tenths of an eV or, in the widest, by over 2 eV, so levels may lie further from one edge or both than is given, and one just inside the true gap may be missed."], "on DD-RSH-CAM": ["Our DFT code then relaxed the perfect cell and 14 of the defect's structures in DD-RSH-CAM, on the same lattice. The perfect cell's atoms moved by up to 0.01 Å, which gained 0.01 eV, and the defect's structures were given the same moves beforehand. The valence-band top and the gap of 5.22 eV are DD-RSH-CAM's by our DFT code for the crystal's own cell, whose atoms were relaxed likewise, but on a k-mesh and with its symmetry kept. That widened the gap by 0.01 eV. DD-RSH-CAM's share of exact exchange falls from 100% at short range to 22% at long range, which is the inverse of the crystal's electronic permittivity, and is half way between at 0.3 Å.", "At each structure's end our DFT code searched for a lower electronic state, with the net spin free. The atoms were held in that search, so it can miss a state that is lower only once they have moved. For the states that count it found none more than 0.03 eV lower.", "At a charge of −2 the defect was also relaxed from the structure and spin that it has in HSE06, which gave no clearly lower state that it holds tightly.", "With r²SCAN, VASP also relaxed the states that are stable or nearly so in a larger supercell, of 128 atoms whose images lie 12.0 Å apart, and corrected them likewise. That changed their energies by −0.09 eV at +3, −0.01 eV at +2, 0.00 eV at +1, 0.00 eV at 0 and +0.02 eV at −1. DD-RSH-CAM wasn't run in that cell, and its energies at those charges are given the same changes. Any other charge takes the change of the nearest one that was repeated.", "As the Fermi level rises through the gap, the defect's charge goes from +3 to +2, then +1, then 0, then −1. (+3/+2) lies 1.99 eV above the valence-band top and 3.22 eV below the conduction-band bottom. (+2/+1) lies 2.60 eV above the valence-band top and 2.62 eV below the conduction-band bottom. (+1/0) lies 4.14 eV above the valence-band top and 1.08 eV below the conduction-band bottom. (0/−1) lies 4.90 eV above the valence-band top and 0.31 eV below the conduction-band bottom.", "That puts (+3/+2) 2.89 eV, (+2/+1) 2.25 eV, (+1/0) 0.82 eV and (0/−1) 0.07 eV below HSE06's conduction-band bottom.", "At a charge of +3, it has 4 N at 1.85 to 1.89 Å, where Al had 4 N at 1.88 to 1.94 Å. At a charge of +2, with one unpaired electron and 71% of the atoms' spin on one W, it has 4 N at 1.89 to 1.95 Å, where Al had 4 N at 1.88 to 1.94 Å. At a charge of +1, with two unpaired electrons and 73% of the atoms' spin on one W, it has 4 N at 1.98 to 2.04 Å, where Al had 4 N at 1.88 to 1.94 Å. At a charge of 0, with three unpaired electrons and 66% of the atoms' spin on one W, it has 4 N at 2.00 to 2.19 Å, where Al had 4 N at 1.88 to 1.94 Å. At a charge of −1, with four unpaired electrons and 64% of the atoms' spin on one W, it has 4 N at 2.04 to 2.27 Å, where Al had 4 N at 1.88 to 1.94 Å, and lies 0.3 Å off the site.", "The defect's own relaxation in DD-RSH-CAM gained 0.05 eV at +3, 0.02 eV at +2, 0.02 eV at +1, 0.03 eV at 0, 0.01 eV at −1, 0.02 eV at −2 and 0.03 eV at −3.", "At a charge of +2 the defect can capture an electron from the conduction-band bottom, which frees 2.62 eV. The atoms then move, by 1.6 amu^½ Å in mass-weighted distance, and give 0.76 eV to phonons, so the emission peaks at 1.86 eV. Of that relaxation, 0.24 eV is the correction for the cell's size, mostly for the ions' polarisation beyond it. The motion and its forces are only those within the cell. By the forces that set off that motion, the phonons' mean energy is 93 meV, and so the Huang–Rhys factor is 8.2. That makes the band 0.63 eV wide at half its height in the cold, and 0.65 eV at 300 K. The two states' parabolas cross 1.1 eV up, which is the classical barrier to capture without light. Any error in DD-RSH-CAM's gap passes into these energies. Stiff modes rule the phonons' mean energy, so the Huang–Rhys factor is a lower bound. This isn't the light of a transition within W's own d or f shells, which wasn't calculated. This hybrid's light, as it's calculated here, wasn't checked against measurement.", "Where W has a partly filled d or f shell, its levels are less sure, since its starting structures and spins come from semilocal functionals, and a hybrid too can misplace such a shell."]}, "run_times": ["HSE06 single point, with a search for lower states, in our DFT code, 2 runs (64 atoms): 89 to 174 s each on 8 vCPUs (AMD EPYC, Intel Xeon).", "HSE06 relaxation, with a search for lower states, in our DFT code, 13 runs (64 atoms): 68 to 1,390 s each on 8 vCPUs (AMD EPYC, Intel Xeon).", "HSE06 band edges of the host in our DFT code (16 atoms): 20 s on 16 vCPUs (AMD EPYC).", "HSE06 relaxation of the host's own cell in our DFT code (16 atoms): 82 s on 8 vCPUs (Intel Xeon).", "HSE06 band edges of the host in our DFT code (16 atoms): 69 s on 8 vCPUs (Intel Xeon).", "DD-RSH-CAM single point, with a search for lower states, in our DFT code, 2 runs (64 atoms): 201 to 241 s each on 8 vCPUs (AMD EPYC).", "DD-RSH-CAM relaxation, with a search for lower states, in our DFT code, 15 runs (64 atoms): 85 to 2,536 s each on 8 vCPUs (AMD EPYC, Intel Xeon).", "DD-RSH-CAM band edges of the host in our DFT code (16 atoms): 29 s on 16 vCPUs (AMD EPYC).", "DD-RSH-CAM relaxation of the host's own cell in our DFT code (16 atoms): 123 s on 8 vCPUs (Intel Xeon).", "DD-RSH-CAM band edges of the host in our DFT code (16 atoms): 55 s on 8 vCPUs (Intel Xeon).", "HSE06 single point of a reference in our DFT code, 2 runs (1 atoms): 12 to 24 s each on 8 vCPUs (AMD EPYC).", "r²SCAN single point, with a search for lower states, in our DFT code, 6 runs (64 atoms): 17 to 133 s each on 8 vCPUs (AMD EPYC, Intel Xeon).", "r²SCAN single point of a reference in our DFT code, 2 runs (1 atoms): 3 to 6 s each on 8 vCPUs (AMD EPYC).", "G₀W₀ of the host in our DFT code (16 atoms): 14 s on 16 vCPUs (AMD EPYC).", "G₀W₀ of a doped supercell in our DFT code (64 atoms): 41 s on 16 vCPUs (Intel Xeon)."]}